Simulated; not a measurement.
{"formula": "Sr2CaWO6", "space_group": "I4/m", "property": "point defect", "of": {"defect": "La on Ca's site"}, "method": {"name": "HSE06 supercell at one k-point, with the atoms held where r²SCAN left them after a search in PBEsol, and corrected for its size", "program": "VASP 6.6.1, with our DFT code for the band gap and the permittivities, and pydefect 0.10.1 for the correction"}, "notes": ["Charges from +2 to −1 were calculated, in a supercell of 60 atoms whose images lie 10.0 Å apart. There, at one mean-value k-point, away from Γ, VASP relaxed twelve defect structures with PBEsol, and then, with r²SCAN, the best at each charge that the defect held. A relaxation stops, often at its first step in the second functional, once it is predicted to gain under 4 meV more in the first or 8 meV in the second, and that gain is counted. One that runs out of steps may have up to 50 meV left. The size correction (after Kumagai and Oba) uses a static permittivity of 18 to 32 by axis.", "Only the nearest neighbours are listed, so longer bonds may be left out.", "In such a compound of W, HSE06's gap may be too wide as well as too narrow, and the levels' depths err with it.", "The remaining notes are on the crystal's structure and ground state.", "A real form can lie above another if it is made at high pressure or temperature. DFT can also misrank two forms, as r²SCAN puts rutile above anatase, and hcp Co above bcc.", "In a wide-gap oxide of Ti, V, Nb, Ta, Mo or W, the gap in r²SCAN is typically 0 to 15% below the measured edge of absorption, by our tests."], "caution": "Some of these results are doubtful; see the notes after them.", "values": {"host_band_gap_eV": 4.53, "stable_charges": [2, 1, 0], "further_charges_may_be_stable": true, "transition_levels": [{"charges": "+2/+1", "above_valence_band_eV": 1.3, "below_conduction_band_eV": 3.23}, {"charges": "+1/0", "above_valence_band_eV": 3.76, "below_conduction_band_eV": 0.77}]}, "structure": {"cell": {"a": 5.754, "c": 8.355}, "sites": [["Sr", "4d", 0, 0.5, 0.25], ["Ca", "2a", 0, 0, 0], ["W", "2b", 0, 0, 0.5], ["O", "4e", 0, 0, 0.2694], ["O", "8h", 0.2091, 0.3366, 0]], "relaxed_in": "r²SCAN", "starting_structure": "a calculated one from the Materials Project"}, "ground_state": {"method": "r²SCAN", "program": "our DFT code", "energy_above_hull_meV_per_atom": 17, "magnetic_order": "none"}, "notes_on_the_results": {"notes": ["The perfect crystal gains by a distortion that a defect or a carrier set off in another calculation, so it is probably unstable at 0 K, and these numbers are for the undistorted form.", "VASP then ran HSE06 on three of the defect's structures and on the perfect cell, with the atoms held. Those are the states that were stable in r²SCAN or might become so, with any other spin that lay lowest in PBEsol but that neither of the two could hold, and the hybrid hasn't tested any other charge. The valence-band top is the perfect cell's highest level, moved by r²SCAN's step from its k-point to the true top, and the gap of 4.5 eV is HSE06's by our DFT code. These values leave out spin–orbit coupling, which narrows the ground state's gap by 0.03 eV.", "As the Fermi level rises through the gap, the defect's charge goes from +2 to +1, then 0. (+2/+1) lies 1.30 eV above the valence-band top and 3.23 eV below the conduction-band bottom. (+1/0) lies 3.76 eV above the valence-band top and 0.77 eV below the conduction-band bottom. No negative state was found to be stable in the gap (but no starting structure put a second electron into the first one's distortion).", "Counting from the valence-band top, the study from r²SCAN's energies, in the same gap, has (+2/+1) at 1.31 eV; (+1/0) at 3.58 eV. That study's energy at a charge of 0 isn't plain r²SCAN's, whose self-interaction tends to spread a carrier. The trapped electron's energy is taken from its orbital, as calculated in the same structure without that carrier.", "At a charge of +1, it has 6 O at 2.28 to 2.34 Å, where Ca had 6 O at 2.25 to 2.28 Å. At a charge of 0, with one unpaired electron and 81% of the atoms' spin on one W, it has 6 O at 2.28 to 2.37 Å, where Ca had 6 O at 2.25 to 2.28 Å. At a charge of +2, with one unpaired electron and 86% of the atoms' spin on two O, it has 6 O at 2.30 to 2.44 Å, where Ca had 6 O at 2.25 to 2.28 Å.", "With self-interaction taken out, the study in r²SCAN traps an electron 0.95 eV from the conduction-band bottom, at a charge of 0. Methods can differ by half an eV or more on such a carrier, even on one structure.", "Where La has a partly filled d or f shell, its levels are less sure, since its structures and spins come from semilocal functionals, and a hybrid too can misplace such a shell. At a charge of −1 the extra electrons spread widely from each of the search's usual starting structures that settled in PBEsol, whose conduction band lies too low. A DX centre isn't ruled out.", "The remaining notes are on the crystal's structure and ground state.", "The crystal lies 17 meV per atom above another structure of this formula, a measured one (COD 2104688) in space group P2_1/c."], "on_the_method": {"known_error": "Twenty donors' levels were 0.13 eV from measured ones on average, but the eight deeper than 0.1 eV were 0.3 off and the worst 1.2."}}, "run_times": {"this_property": ["Our DFT code, HSE06 single point with band energies (10 atoms, 4×4×4 k-mesh, bands at 3 k-points): 25 s on 16 vCPUs (AMD EPYC).", "Our DFT code, r²SCAN single point with band energies (10 atoms, 5×5×5 k-mesh, bands at 4 k-points): 8 s on 4 vCPUs (AMD EPYC).", "Our DFT code, r²SCAN DFPT Γ-point phonons, permittivity and Born charges with their ground state (10 atoms, 4×4×4 k-mesh, further k-points of its own for the field's response): 13 s on 16 vCPUs (AMD EPYC).", "pydefect, finite-size charge corrections, 23 runs: 2 to 3 s each on 4 vCPUs, summing to 47 s.", "Its runs, timed or not, include those on the perfect crystal, and the semilocal search for the defect's structures."]}}